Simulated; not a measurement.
{"material": "Si/Si₀.₆₈₇₅Ge₀.₃₁₂₅ on Si₀.₆₅₆₂₅Ge₀.₃₄₃₇₅(001)", "family": "junctions of silicon, germanium and tin", "design": {"substrate": "Si0.65625Ge0.34375", "face": "001", "first": "Si", "second": "Si0.6875Ge0.3125"}, "junction": "Si/Si₀.₆₈₇₅Ge₀.₃₁₂₅ on Si₀.₆₅₆₂₅Ge₀.₃₄₃₇₅(001)", "substrate": "Si0.65625Ge0.34375", "face": "001", "method": "VASP. Each layer is strained to the substrate's lattice and relaxed in r²SCAN+rVV10. Its band edges are HSE06's, plus the shift that spin–orbit coupling gives the valence edge in r²SCAN. A superlattice of the two, relaxed in r²SCAN, lines them up. An alloy's conduction edge is the centre of its lowest unfolded valley. Its valence edge comes from the centre of its cell's three top levels, split again by the standard three-band formula, with its parents' calculated splitting under this strain and the cell's own strength of spin–orbit coupling.", "check_against_measurements": {"summary": "Against 19 measured junctions on (001), the barrier for holes missed by 0.10 eV on average, which passed narrowly. Most were measured by only one laboratory each, 17 have pure silicon as one side, and only three differ in tin, by up to 10%. The four barriers for electrons all join silicon to alloys with at most 35% germanium, so those in germanium-rich or tin alloys are unchecked, as are junctions of germanium with its tin alloys, the (110) face and the gaps.", "properties": {"barrier for holes": {"bar": "met", "least_change_taken_as_resolved": "0.2 eV"}, "barrier for electrons": {"bar": "missed, with only four measured junctions against the six needed, though those were 0.05 eV off on average", "least_change_taken_as_resolved": "0.2 eV"}}}, "limits": "The atoms are at rest and the interfaces abrupt. Each layer is taken as coherent and uniform, whether or not it could be grown so. This method's gaps are mostly too small, by up to about 0.3 eV in cubic III–V compounds, 0.5 in cubic II–VI ones and 0.9 in ZnO, so it can close a narrow gap that is really open. Against the centre of the top levels in cells of 256 atoms, in r²SCAN without spin–orbit coupling, an alloy's valence edge was mostly within 0.04 eV, but up to 0.12 too low in alloys of very unlike anions, whose highest, partly localised level lay up to 0.18 above it. The small cell also mixes the valleys, so the conduction edge can lie 0.3 eV above the cell's lowest level, and is then uncertain by about 0.1.", "definition": "A barrier is the step in energy that a carrier meets in passing from the first layer into the second, as the mean of the superlattice's two interfaces. For electrons it is the second layer's conduction edge less the first's, and for holes the first layer's valence edge less the second's.", "barriers_eV": {"HSE06": {"electrons": 0.252, "holes": -0.129}, "HSE06 with spin–orbit coupling": {"electrons": 0.252, "holes": -0.165}}, "alignment_as_calculated": "of type II, with electrons in the first layer and holes in the second, whose edges lie 0.73 eV apart, though its smaller barrier is near enough to zero for the method's error to change the type", "first_layer": {"material": "Si", "cell": "four atoms", "unstrained_a_by_Vegards_law_A": 5.432, "mean_strain_in_plane_percent": 1.38, "strain_along_growth_axis_percent": -1.06, "mean_tensile_stress_in_plane_GPa": 2.5, "mean_bond_lengths_A": {"Si–Si": 2.366}, "band_gap_eV": {"HSE06": 0.899, "HSE06 with spin–orbit coupling": 0.896}, "HSE06_valleys_above_conduction_edge_eV": {"Δ": [0.23, 0.23, 0.0], "X": [0.37, 0.37, 0.17], "L": [1.13, 1.13, 1.13, 1.13], "Γ": [2.24]}, "r2SCAN_splitting_of_top_two_valence_bands_eV": 0.164, "structure_before_relaxing": {"cell_A": [[3.894, 0.0, 0.0], [0.0, 3.894, 0.0], [0.0, 0.0, 5.362]], "symbols": ["Si", "Si", "Si", "Si"], "positions_A": [[0.0, 0.0, 0.67], [1.947, 0.0, 2.011], [1.947, 1.947, 3.352], [0.0, 1.947, 4.692]]}, "structure_after_relaxing": {"cell_A": [[3.894, 0.0, 0.0], [0.0, 3.894, 0.0], [0.0, 0.0, 5.374]], "symbols": ["Si", "Si", "Si", "Si"], "positions_A": [[-0.0, 0.0, 0.672], [1.947, -0.0, 2.015], [1.947, 1.947, 3.359], [0.0, 1.947, 4.702]]}}, "second_layer": {"material": "Si0.6875Ge0.3125", "cell": "one special quasirandom structure of 32 atoms", "unstrained_a_by_Vegards_law_A": 5.5, "mean_strain_in_plane_percent": 0.13, "strain_along_growth_axis_percent": -0.33, "mean_tensile_stress_in_plane_GPa": 0.4, "mean_bond_lengths_A": {"Ge–Ge": 2.431, "Si–Ge": 2.395, "Si–Si": 2.359}, "band_gap_eV": {"HSE06": 1.022, "HSE06 with spin–orbit coupling": 0.984}, "HSE06_valleys_above_conduction_edge_eV": {"Δ": [0.07, 0.07, 0.0], "X": [0.16, 0.16, 0.12], "L": [0.71, 0.72, 0.72, 0.71], "Γ": [2.05]}, "splitting_of_top_two_valence_bands_from_its_parents_under_this_strain_eV": 0.011, "small_cells_own_highest_level_above_the_valence_edge_eV": 0.001, "structure_before_relaxing": {"cell_A": [[7.788, 0.0, 0.0], [0.0, 7.788, 0.0], [0.0, 0.0, 10.987]], "symbols": ["Si", "Si", "Ge", "Si", "Ge", "Si", "Si", "Si", "Si", "Si", "Si", "Si", "Si", "Ge", "Si", "Si", "Ge", "Si", "Ge", "Si", "Si", "Si", "Si", "Si", "Si", "Ge", "Ge", "Ge", "Ge", "Ge", "Si", "Si"], "positions_A": [[0.0, 0.0, 0.687], [1.947, 0.0, 2.06], [1.947, 1.947, 3.433], [0.0, 1.947, 4.807], [0.0, 0.0, 6.18], [1.947, 0.0, 7.553], [1.947, 1.947, 8.927], [0.0, 1.947, 10.3], [0.0, 3.894, 0.687], [1.947, 3.894, 2.06], [1.947, 5.841, 3.433], [0.0, 5.841, 4.807], [0.0, 3.894, 6.18], [1.947, 3.894, 7.553], [1.947, 5.841, 8.927], [0.0, 5.841, 10.3], [3.894, 0.0, 0.687], [5.841, 0.0, 2.06], [5.841, 1.947, 3.433], [3.894, 1.947, 4.807], [3.894, 0.0, 6.18], [5.841, 0.0, 7.553], [5.841, 1.947, 8.927], [3.894, 1.947, 10.3], [3.894, 3.894, 0.687], [5.841, 3.894, 2.06], [5.841, 5.841, 3.433], [3.894, 5.841, 4.807], [3.894, 3.894, 6.18], [5.841, 3.894, 7.553], [5.841, 5.841, 8.927], [3.894, 5.841, 10.3]]}, "structure_after_relaxing": {"cell_A": [[7.788, 0.0, 0.0], [0.0, 7.788, 0.0], [0.0, 0.0, 10.964]], "symbols": ["Si", "Si", "Ge", "Si", "Ge", "Si", "Si", "Si", "Si", "Si", "Si", "Si", "Si", "Ge", "Si", "Si", "Ge", "Si", "Ge", "Si", "Si", "Si", "Si", "Si", "Si", "Ge", "Ge", "Ge", "Ge", "Ge", "Si", "Si"], "positions_A": [[0.004, 0.001, 0.676], [1.915, -0.02, 2.046], [1.943, 1.946, 3.415], [0.005, 1.963, 4.817], [0.008, -0.003, 6.19], [1.967, 0.004, 7.574], [1.941, 1.922, 8.933], [0.007, 1.933, 10.283], [0.027, 3.894, 0.644], [1.945, 3.914, 2.024], [1.918, 5.841, 3.394], [0.029, 5.824, 4.796], [0.005, 3.897, 6.142], [1.915, 3.891, 7.568], [1.944, 5.866, 8.927], [0.003, 5.855, 10.278], [3.89, -0.004, 0.682], [5.873, 0.003, 2.027], [5.845, 1.92, 3.439], [3.889, 1.911, 4.811], [3.887, 0.021, 6.21], [5.821, 0.001, 7.569], [5.847, 1.927, 8.938], [3.886, 1.964, 10.264], [3.865, 3.898, 0.648], [5.84, 3.889, 2.003], [5.872, 5.865, 3.415], [3.865, 5.878, 4.789], [3.891, 3.872, 6.16], [5.875, 3.895, 7.562], [5.844, 5.862, 8.932], [3.89, 5.824, 10.258]]}}, "superlattice_before_relaxing": {"cell_A": [[7.788, 0.0, 0.0], [0.0, 7.788, 0.0], [0.0, 0.0, 32.568]], "symbols": ["Si", "Si", "Si", "Si", "Si", "Si", "Si", "Si", "Si", "Si", "Si", "Si", "Si", "Si", "Si", "Si", "Si", "Si", "Si", "Si", "Si", "Si", "Si", "Si", "Si", "Si", "Si", "Si", "Si", "Si", "Si", "Si", "Si", "Si", "Si", "Si", "Si", "Si", "Si", "Si", "Si", "Si", "Si", "Si", "Si", "Si", "Si", "Si", "Si", "Si", "Ge", "Si", "Ge", "Si", "Si", "Si", "Si", "Si", "Si", "Si", "Si", "Ge", "Si", "Si", "Ge", "Si", "Ge", "Si", "Si", "Si", "Si", "Si", "Si", "Ge", "Ge", "Ge", "Ge", "Ge", "Si", "Si", "Si", "Si", "Ge", "Si", "Si", "Si", "Si", "Si", "Ge", "Si", "Ge", "Si", "Si", "Ge", "Ge", "Ge"], "positions_A": [[0.0, 0.0, 0.672], [1.947, 0.0, 2.015], [1.947, 1.947, 3.359], [0.0, 1.947, 4.702], [0.0, 0.0, 6.046], [1.947, 0.0, 7.39], [1.947, 1.947, 8.733], [0.0, 1.947, 10.077], [0.0, 0.0, 11.42], [1.947, 0.0, 12.764], [1.947, 1.947, 14.107], [0.0, 1.947, 15.451], [0.0, 3.894, 0.672], [1.947, 3.894, 2.015], [1.947, 5.841, 3.359], [0.0, 5.841, 4.702], [0.0, 3.894, 6.046], [1.947, 3.894, 7.39], [1.947, 5.841, 8.733], [0.0, 5.841, 10.077], [0.0, 3.894, 11.42], [1.947, 3.894, 12.764], [1.947, 5.841, 14.107], [0.0, 5.841, 15.451], [3.894, 0.0, 0.672], [5.841, 0.0, 2.015], [5.841, 1.947, 3.359], [3.894, 1.947, 4.702], [3.894, 0.0, 6.046], [5.841, 0.0, 7.39], [5.841, 1.947, 8.733], [3.894, 1.947, 10.077], [3.894, 0.0, 11.42], [5.841, 0.0, 12.764], [5.841, 1.947, 14.107], [3.894, 1.947, 15.451], [3.894, 3.894, 0.672], [5.841, 3.894, 2.015], [5.841, 5.841, 3.359], [3.894, 5.841, 4.702], [3.894, 3.894, 6.046], [5.841, 3.894, 7.39], [5.841, 5.841, 8.733], [3.894, 5.841, 10.077], [3.894, 3.894, 11.42], [5.841, 3.894, 12.764], [5.841, 5.841, 14.107], [3.894, 5.841, 15.451], [0.004, 0.001, 16.798], [1.915, 7.768, 18.169], [1.943, 1.946, 19.538], [0.005, 1.963, 20.939], [0.008, 7.785, 22.312], [1.967, 0.004, 23.696], [1.941, 1.922, 25.056], [0.007, 1.933, 26.406], [0.027, 3.894, 16.766], [1.945, 3.914, 18.146], [1.918, 5.841, 19.516], [0.029, 5.824, 20.919], [0.005, 3.897, 22.265], [1.915, 3.891, 23.691], [1.944, 5.866, 25.05], [0.003, 5.855, 26.4], [3.89, 7.784, 16.804], [5.873, 0.003, 18.149], [5.845, 1.92, 19.562], [3.889, 1.911, 20.934], [3.887, 0.021, 22.332], [5.821, 0.001, 23.692], [5.847, 1.927, 25.061], [3.886, 1.964, 26.387], [3.865, 3.898, 16.771], [5.84, 3.889, 18.125], [5.872, 5.865, 19.537], [3.865, 5.878, 20.912], [3.891, 3.872, 22.283], [5.875, 3.895, 23.685], [5.844, 5.862, 25.054], [3.89, 5.824, 26.381], [0.004, 0.001, 27.762], [1.915, 7.768, 29.132], [1.943, 1.946, 30.501], [0.005, 1.963, 31.903], [0.027, 3.894, 27.73], [1.945, 3.914, 29.11], [1.918, 5.841, 30.48], [0.029, 5.824, 31.882], [3.89, 7.784, 27.768], [5.873, 0.003, 29.113], [5.845, 1.92, 30.525], [3.889, 1.911, 31.897], [3.865, 3.898, 27.735], [5.84, 3.889, 29.089], [5.872, 5.865, 30.501], [3.865, 5.878, 31.875]]}, "superlattice_after_relaxing": {"cell_A": [[7.788, 0.0, 0.0], [0.0, 7.788, 0.0], [0.0, 0.0, 32.568]], "symbols": ["Si", "Si", "Si", "Si", "Si", "Si", "Si", "Si", "Si", "Si", "Si", "Si", "Si", "Si", "Si", "Si", "Si", "Si", "Si", "Si", "Si", "Si", "Si", "Si", "Si", "Si", "Si", "Si", "Si", "Si", "Si", "Si", "Si", "Si", "Si", "Si", "Si", "Si", "Si", "Si", "Si", "Si", "Si", "Si", "Si", "Si", "Si", "Si", "Si", "Si", "Ge", "Si", "Ge", "Si", "Si", "Si", "Si", "Si", "Si", "Si", "Si", "Ge", "Si", "Si", "Ge", "Si", "Ge", "Si", "Si", "Si", "Si", "Si", "Si", "Ge", "Ge", "Ge", "Ge", "Ge", "Si", "Si", "Si", "Si", "Ge", "Si", "Si", "Si", "Si", "Si", "Ge", "Si", "Ge", "Si", "Si", "Ge", "Ge", "Ge"], "positions_A": [[0.011, -0.003, 0.668], [1.942, 0.004, 2.03], [1.945, 1.949, 3.369], [-0.002, 1.947, 4.706], [-0.001, -0.001, 6.046], [1.948, -0.0, 7.386], [1.947, 1.947, 8.729], [-0.001, 1.946, 10.07], [-0.003, 0.0, 11.413], [1.946, -0.001, 12.748], [1.945, 1.945, 14.086], [0.01, 1.947, 15.442], [0.006, 3.897, 0.672], [1.947, 3.89, 2.023], [1.947, 5.84, 3.362], [-0.001, 5.841, 4.702], [-0.001, 3.895, 6.046], [1.947, 3.894, 7.387], [1.947, 5.841, 8.73], [-0.001, 5.842, 10.07], [-0.001, 3.893, 11.409], [1.944, 3.894, 12.75], [1.943, 5.842, 14.088], [0.005, 5.84, 15.444], [3.884, 0.021, 0.689], [5.847, -0.001, 2.01], [5.844, 1.947, 3.355], [3.897, 1.947, 4.702], [3.895, 0.0, 6.044], [5.841, -0.0, 7.388], [5.841, 1.947, 8.728], [3.895, 1.947, 10.071], [3.896, -0.0, 11.414], [5.841, 0.001, 12.762], [5.843, 1.951, 14.106], [3.883, 1.965, 15.432], [3.89, 3.876, 0.682], [5.843, 3.896, 2.012], [5.841, 5.842, 3.357], [3.895, 5.841, 4.702], [3.895, 3.894, 6.045], [5.841, 3.894, 7.388], [5.84, 5.841, 8.729], [3.895, 5.841, 10.072], [3.895, 3.894, 11.413], [5.843, 3.892, 12.755], [5.845, 5.836, 14.099], [3.889, 5.822, 15.424], [0.005, 0.002, 16.788], [1.911, 7.768, 18.17], [1.942, 1.944, 19.544], [0.005, 1.962, 20.945], [0.008, 7.785, 22.319], [1.967, 0.004, 23.702], [1.94, 1.921, 25.06], [0.007, 1.931, 26.409], [0.029, 3.892, 16.782], [1.946, 3.913, 18.158], [1.917, 5.843, 19.521], [0.029, 5.826, 20.924], [0.005, 3.897, 22.268], [1.914, 3.891, 23.696], [1.944, 5.867, 25.054], [0.003, 5.858, 26.403], [3.888, 7.784, 16.808], [5.877, 0.004, 18.149], [5.846, 1.918, 19.566], [3.889, 1.909, 20.939], [3.887, 0.022, 22.339], [5.821, 0.001, 23.697], [5.847, 1.926, 25.065], [3.886, 1.963, 26.39], [3.863, 3.898, 16.782], [5.839, 3.889, 18.134], [5.873, 5.868, 19.541], [3.864, 5.882, 20.916], [3.891, 3.873, 22.286], [5.875, 3.895, 23.689], [5.844, 5.863, 25.059], [3.89, 5.825, 26.384], [0.004, -0.0, 27.769], [1.917, 7.768, 29.14], [1.942, 1.953, 30.504], [0.006, 1.951, 31.91], [0.028, 3.894, 27.725], [1.942, 3.914, 29.105], [1.916, 5.834, 30.48], [0.031, 5.836, 31.889], [3.89, 7.784, 27.772], [5.871, 0.004, 29.12], [5.846, 1.927, 30.527], [3.888, 1.944, 31.902], [3.864, 3.898, 27.735], [5.844, 3.889, 29.084], [5.874, 5.859, 30.502], [3.863, 5.846, 31.879]]}, "run_times": ["r²SCAN+rVV10 relaxation of a strained layer in VASP, 2 runs (4 to 32 atoms): 59 to 1,309 s each on 16 vCPUs (AMD EPYC).", "r²SCAN and HSE06 levels of a strained layer in VASP, 2 runs (4 to 32 atoms): 20 to 1,628 s each on 16 vCPUs (AMD EPYC, Intel Xeon).", "r²SCAN levels of a strained layer, without and with spin–orbit coupling, in VASP, 2 runs (4 to 32 atoms): 27 to 576 s each on 16 vCPUs (AMD EPYC, Intel Xeon).", "r²SCAN relaxation of the superlattice in VASP (96 atoms): 392 s on 60 vCPUs (AMD EPYC)."]}